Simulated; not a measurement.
{"formula": "Sc2Mo3Si4", "space_group": "Pnma", "property": "Seebeck coefficient against doping and temperature", "of": {"carriers": "holes"}, "method": {"name": "Boltzmann equation at a constant relaxation time, on HSE06's bands with spin–orbit coupling, as our own script fitted them to its levels and r²SCAN's", "program": "The DFT code and BoltzTraP2 26.3.1", "known_error": "In our tests on five undoped semimetals at 300 K, it had the wrong sign in two, and missed the measured coefficients by 8 to 79 μV/K, while it gave another, Fe₂VAl, a false gap of about 1 eV. In later tests with the DFT code on ScAs and WSi₂, whose bands overlap by over 1 eV, it had the right signs, and missed their small coefficients by up to 7 μV/K. In our tests on 16 doped crystals with gaps under 1 eV in r²SCAN, it missed 66 measured coefficients by 20 μV/K in the median, and nine in ten by under 70."}, "notes": ["BoltzTraP2 interpolated the bands from 462 k-points that symmetry leaves distinct, and misses further points near the edges by about 4 meV.", "Each mass is that of one parabolic band with as many holes and the same conductivity or Seebeck coefficient. Those are of the holes alone, and count the undoped crystal's own among them.", "The values without an axis are for grains of all orientations side by side.", "While one sign of carrier conducts, the coefficient depends on how the relaxation time changes with energy, and not on its length. The second set of values has scattering in proportion to the density of states, which in doped crystals missed measurements by more, nearly always falling short, and sometimes had the wrong sign. Among undoped semimetals it had the measured sign in CoSi, NbP, NbAs, TaAs and ScAs, but on r²SCAN's bands not in Fe₂VAl.", "Doping only moves the Fermi level in the static crystal's bands, which is crude at 10²¹ per cm³. Phonon drag and polarons are left out, and whether the crystal can be so doped or so heated isn't calculated."], "caution": "Some of these results are doubtful; see the notes after them.", "structure": {"cell": {"a": 6.539, "b": 12.628, "c": 6.774}, "sites": [["Sc", "8d", 0.0032, 0.0929, 0.1697], ["Mo", "4c", 0.1651, 0.25, 0.4943], ["Mo", "8d", 0.1708, 0.6236, 0.3334], ["Si", "4c", 0.0329, 0.25, 0.8749], ["Si", "4c", 0.299, 0.25, 0.1383], ["Si", "8d", 0.1642, 0.0449, 0.5372]], "relaxed_in": "r²SCAN", "starting_structure": "a calculated one from the Materials Project"}, "values": {"net_doping_per_cm3": [1e+18, 1e+19, 1e+20, 1e+21], "seebeck_coefficient_microvolt_per_K": {"300 K": [14, 18, 56, 60], "600 K": [2, 4, 19, 81], "900 K": [-9, -8, 0, 56]}, "seebeck_coefficient_with_scattering_by_density_of_states_microvolt_per_K": {"300 K": [8, 9, 18, 8], "600 K": [-18, -17, -12, 9], "900 K": [-28, -27, -25, -3]}, "seebeck_coefficient_by_axis_microvolt_per_K": {"a": {"300 K": [-22, -18, 22, 56], "600 K": [-44, -43, -27, 67], "900 K": [-57, -57, -49, 27]}, "b": {"300 K": [25, 31, 84, 81], "600 K": [33, 35, 54, 111], "900 K": [35, 36, 44, 92]}, "c": {"300 K": [37, 39, 56, 21], "600 K": [9, 9, 17, 24], "900 K": [-25, -24, -20, 2]}}, "conductivity_over_relaxation_time_1e18_per_ohm_m_s": {"300 K": [8.2, 8.2, 9.1, 25], "600 K": [15, 15, 15, 23], "900 K": [22, 22, 22, 25]}, "conductivity_over_relaxation_time_by_axis_1e18_per_ohm_m_s": {"a": {"300 K": [7.8, 7.8, 8.0, 17], "600 K": [14, 14, 14, 18], "900 K": [22, 22, 21, 21]}, "b": {"300 K": [8.2, 8.3, 9.4, 39], "600 K": [19, 19, 20, 36], "900 K": [29, 29, 30, 39]}, "c": {"300 K": [8.5, 8.6, 9.8, 19], "600 K": [12, 12, 12, 15], "900 K": [14, 14, 14, 14]}}, "undoped_seebeck_coefficient_microvolt_per_K": {"300 K": 14, "600 K": 2, "900 K": -9}, "undoped_seebeck_coefficient_with_scattering_by_density_of_states_microvolt_per_K": {"300 K": 8, "600 K": -18, "900 K": -28}, "undoped_seebeck_coefficient_by_axis_microvolt_per_K": {"a": {"300 K": -23, "600 K": -44, "900 K": -57}, "b": {"300 K": 24, "600 K": 33, "900 K": 35}, "c": {"300 K": 37, "600 K": 9, "900 K": -25}}, "undoped_conductivity_over_relaxation_time_1e18_per_ohm_m_s": {"300 K": 8.2, "600 K": 15, "900 K": 22}, "undoped_conductivity_over_relaxation_time_by_axis_1e18_per_ohm_m_s": {"a": {"300 K": 7.8, "600 K": 14, "900 K": 22}, "b": {"300 K": 8.2, "600 K": 19, "900 K": 29}, "c": {"300 K": 8.5, "600 K": 12, "900 K": 14}}, "undoped_carriers_of_each_sign_per_cm3": {"300 K": 9.1e+19, "600 K": 2.7e+20, "900 K": 5.2e+20}, "fermi_level_below_the_valence_band_top_eV": {"300 K": [0.01, 0.01, 0.03, 0.12], "600 K": [0.0, 0.0, 0.01, 0.1], "900 K": [-0.01, -0.01, 0.0, 0.08]}, "conductivity_mass_in_electron_masses": {"300 K": [0.57, 0.57, 0.62, 1.1], "600 K": [1.0, 1.0, 1.1, 1.4], "900 K": [1.5, 1.5, 1.5, 1.7]}, "seebeck_mass_in_electron_masses": {"300 K": [1.7, 1.7, 1.7, 2.1], "600 K": [2.0, 2.0, 2.0, 2.1], "900 K": [2.1, 2.1, 2.1, 2.0]}, "highest_power_factor_over_relaxation_time_1e10_W_per_m_K2_s": {"300 K": 9.7, "600 K": 15, "900 K": 7.8}, "doping_at_that_power_factor_per_cm3": {"300 K": 7e+20, "600 K": 1e+21, "900 K": 1e+21}, "seebeck_coefficient_at_that_power_factor_microvolt_per_K": {"300 K": 71, "600 K": 81, "900 K": 56}, "overlap_of_these_bands_eV": 0.04}, "ground_state": {"method": "r²SCAN", "program": "dft", "energy_above_hull_meV_per_atom": 0, "magnetic_order": "none"}, "notes_on_the_results": {"notes": ["The bands are r²SCAN's, corrected by a fit to HSE06's own levels at 59 k-points. Near the edges the fit misses a point that is left out of it by about 20 meV, on average.", "The bands have an overlap of 0.04 eV, against an overlap of 0.08 eV in r²SCAN with spin–orbit coupling. A narrow gap or an overlap can change much with the method, and these results with it.", "Within 0.3 eV of their top, the valence bands have maxima at a point near k = (0.25, 0, 0.03) (2 valleys), at a point near k = (0, 0.19, 0) (2 valleys, 0.15 eV lower) and at a point near k = (0, 0.5, 0.13) (2 valleys, 0.21 eV lower). Here k is in the reciprocal axes of the conventional cell. Near the valence band's top the fit misses one of HSE06's own levels by 63 meV, so a valley there may be only the fit's, and the holes' masses and coefficients may be well off. Near the conduction band's bottom the fit misses one of HSE06's own levels by 34 meV. Valleys with a barrier of under 15 meV between them count as one.", "If the real crystal has a gap, even HSE06 may leave it too narrow or closed, since the structure was relaxed without one, which can move the bonds that set it.", "The undoped crystal's own electrons and holes change the coefficient by 10 μV/K or more up to 10²⁰ per cm³ at 300 K, up to 10²¹ at 600 K and up to 10²¹ at 900 K, and the second set's often at heavier doping and lower temperature too. Those values, of which some even have their sign reversed, hang on the overlap, and on giving electrons and holes the same relaxation time.", "The undoped values hang on the overlap, and the coefficient above all on the assumption that electrons and holes have the same relaxation time. At 600 K the two sets disagree even in its sign, so the bands alone don't settle it.", "The highest power factor is sought among the dopings of 10¹⁷ to 10²¹ per cm³ that give the coefficient the carriers' own sign, and leave the Fermi level within 0.5 eV of the overlap. At 600 and 900 K it is still rising at one of those limits. At 300, 600 and 900 K its coefficient is under 100 μV/K in size, so the carriers' own conduction of heat would leave a poor thermoelectric.", "The remaining notes are on the crystal's structure and ground state.", "Learned potentials relaxed some other structures of this formula and put them higher, and DFT didn't calculate them, so one may still be lower."]}, "run_times": {"this_property": ["r²SCAN+SOC single point with band energies, 18 runs (36 atoms, 100 k-points): from 77 s (bands at 4 k-points) to 4.3 min (bands at 42 k-points) on 16 vCPUs (Intel Xeon), summing to 46 min.", "Gaussian-process model of a hybrid's correction to the bands, 5 runs: 3 to 7 s each on 4 vCPUs (AMD EPYC), summing to 27 s.", "HSE06+SOC single point with band energies, 9 runs (36 atoms, 8 k-points, bands at 6 k-points, light settings): 2.1 to 7.0 min each on 32 vCPUs, summing to 47 min.", "BoltzTraP2, band interpolation and Boltzmann transport (36 atoms, 22 bands, 462 irreducible k-points): 10 s on 4 vCPUs (AMD EPYC).", "BoltzTraP2, band interpolation and search for valleys (36 atoms, 22 bands, 462 irreducible k-points): 6 s on 4 vCPUs (AMD EPYC).", "Together these used 38 vCPU-hours."]}}